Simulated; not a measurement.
{"formula": "CsRu2O8", "space_group": "R-3m", "property": "Mössbauer parameters", "of": {"nucleus": "99Ru"}, "method": {"name": "r²SCAN", "program": "dft", "known_error": "In our tests its isomer shifts missed 11 measured ones by 0.06 mm/s on average, of a range of 1.9."}, "notes": ["The parameters are for atoms at rest. Velocities are for the γ ray of 89.4 keV. The coupling is eQVzz, for the excited level's tabulated quadrupole moment Q of +231 mb (Stone, IAEA, INDC(NDS)-0833, 2021).", "The hyperfine field rests on the calculated magnetic order, leaves out its orbital and dipolar parts, which can be as large, and isn't given as a value. In our tests on two oxides, with parallel spins, it was 0.9 and 2.9 times the measured one.", "The isomer shift is against Ru metal, from the density at the nucleus by a straight line that is fitted to the measured shifts of 11 sites. Four of those are complex ions, which we calculated in salts of our own choice. We haven't compared this nucleus's calculated couplings with measured ones.", "The gradients are those of the magnetic state, whose order, uneven filling of the orbitals or slight distortion can give a site a gradient or an asymmetry that the structure's symmetry forbids.", "The remaining notes are on the crystal's structure and ground state.", "Without a U, r²SCAN can turn an insulating oxide or halide with moments into a metal.", "r²SCAN can give a metal moments that are too large, or that the real one lacks, and can choose the wrong order."], "structure": {"cell": {"a": 5.832, "c": 20.975}, "sites": [["Cs", "3a", 0, 0, 0], ["Ru", "6c", 0, 0, 0.2302], ["O", "6c", 0, 0, 0.1488], ["O", "18h", 0.158, 0.842, 0.2585]], "relaxed_in": "r²SCAN", "starting_structure": "a calculated one from the Alexandria database"}, "values": {"sites": {"Ru": {"isomer_shift_mm_per_s": 0.92, "quadrupole_coupling_mm_per_s": -0.17, "Vzz_1e21_V_per_m2": -2.22, "asymmetry": 0.01, "Vzz_axis": "along c (towards a neighbouring O)", "contact_hyperfine_field_T": null}}}, "ground_state": {"method": "r²SCAN", "program": "dft", "energy_above_hull_meV_per_atom": 26, "magnetic_order": "ferromagnetic"}, "notes_on_the_results": {"notes": ["At Ru the calculation gives a contact hyperfine field of −9.5 T, counted as positive along the crystal's net spin moment.", "By Löwdin's projections, Ru's d orbitals hold 5.83 electrons, and dxy + dx²−y² − (dxz + dyz)/2 − dz² is −0.01, with z along the axis of Vzz. These counts move charge from anions to cations, so they compare only between sites with like neighbours, and to about 0.03 electron. A positive imbalance makes Vzz more positive, but uneven p orbitals, which aren't counted, often outweigh it.", "The remaining notes are on the crystal's structure and ground state.", "The crystal's relaxation began in space group C2/m with 11 atoms in the primitive cell, and ended within 0.03 Å of the higher symmetry of space group R-3m.", "The ground state's Fermi level lies about 0.2 eV above a gap of about 2.6 eV, with 1 electron between them for every 11 atoms."]}, "run_times": {"this_property": ["r²SCAN single point with electric field gradients, 2 runs (11 atoms, spin-polarised): 82 s (500 k-points) and 1.7 min (968 k-points) on 16 vCPUs (Intel Xeon).", "r²SCAN single point (11 atoms, 576 k-points, spin-polarised): 1.7 min on 16 vCPUs (Intel Xeon).", "Together these used 76 vCPU-minutes."]}}